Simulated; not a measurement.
{"formula": "NiRuCuSi", "space_group": "F-43m", "property": "orbital make-up of the electronic states", "method": {"name": "r²SCAN, with Löwdin's projections of the states", "program": "our DFT code", "known_error": "In our tests on 61 crystals, our DFT code and VASP agreed within 0.05 eV on a centre and 1 point on a share nine times in ten, but another choice of orbitals often changes a share by 10 to 60% of itself, and typically moves a centre by 0.1 eV, or by 0.3 for an early metal's d and 0.7 for a metal's p."}, "notes": ["Our DFT code projects the states on free atoms' orbitals, made orthogonal by Löwdin's method, and our own script averages over energy, so counts and shares are approximate.", "A shell's centre is the mean energy of the middle 80% of its filled states, over all its element's atoms, and its marks are the means around their 10% and 90% points. Its count includes its share of the bonds, so a formally empty shell has one too.", "Energies are from the Fermi level, and states are counted down to −12 eV, or −17 for Si 3p. A shell may have gaps between its marks, so its centre is a mean and needn't be a level. Weight in a distant band can pull a mark far out, and the centre too.", "Densities of states are of both spins, and are converged to about 5%, except beside narrow peaks and in dips. Those at the Fermi level are averaged over about 0.1 eV, so beside a steep edge they take in its tail.", "The rest of the states lies in shells that aren't named, such as most elements' outer s, or in no orbital, as between the atoms. Most metals' empty p shells aren't projected on, so their neighbours' counts and shares take in part of that weight."], "values": {"filled_shells": {"Ni 3d": {"electrons_per_atom": 8.9, "centre_eV": -2.08, "lower_mark_eV": -4.2, "upper_mark_eV": -0.7}, "Ru 4d": {"electrons_per_atom": 7.7, "centre_eV": -2.83, "lower_mark_eV": -5.8, "upper_mark_eV": -0.5}, "Cu 3d": {"electrons_per_atom": 9.7, "centre_eV": -3.08, "lower_mark_eV": -4.7, "upper_mark_eV": -1.3}, "Si 3p": {"electrons_per_atom": 2.9, "centre_eV": -4.79, "lower_mark_eV": -6.9, "upper_mark_eV": -1.8}}, "states_at_the_fermi_level_per_eV_per_atom": 0.44, "mean_states_per_eV_per_atom_in_ranges_from_the_fermi_level": {"−1.5 to 0 eV": 1.04, "−0.3 to 0 eV": 0.61, "0 to 0.3 eV": 0.31, "0 to 1.5 eV": 0.38}, "shares_at_the_fermi_level_percent": {"Ru 4d": 47, "Ni 3d": 29, "Cu 3d": 10, "Si 3p": 6, "the rest": 8}, "states_at_the_fermi_level_per_eV_per_atom_of_its_element": {"Ni 3d": 0.5, "Ru 4d": 0.82, "Cu 3d": 0.18, "Si 3p": 0.1}}, "structure": {"cell": {"a": 5.712}, "sites": [["Ni", "4a", 0, 0, 0], ["Ru", "4b", 0.5, 0.5, 0.5], ["Cu", "4c", 0.25, 0.25, 0.25], ["Si", "4d", 0.75, 0.75, 0.75]], "relaxed_in": "r²SCAN", "starting_structure": "a calculated one from the Alexandria database"}, "ground_state": {"method": "r²SCAN", "program": "our DFT code", "energy_above_hull_meV_per_atom": 101, "magnetic_order": "none"}, "notes_on_the_results": {"notes": ["Within 1.5 eV of the Fermi level the density of states, per eV and atom and averaged over about 0.1 eV, is highest (1.66) at the lower end of that range. Within 1.5 eV of the Fermi level it is lowest (0.22) at +0.30 eV."]}, "run_times": {"this_property": ["Our DFT code, r²SCAN single point with density of states (4 atoms, 11×11×11 k-mesh, 20×20×20 k-mesh for the density of states): 14 s on 4 vCPUs (AMD EPYC)."]}}